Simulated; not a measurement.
{"formula": "Cu6CoGeS8", "space_group": "F-43m", "property": "band gap", "method": {"name": "HSE06, without phonons or spin–orbit coupling", "program": "dft", "known_error": "In our tests HSE06 and r²SCAN disagreed on which magnets are half-metals, as on Co₂MnSi and Co₂FeSi, and we have no test of one spin's gap against measurement."}, "notes": ["HSE06 exaggerates a metal's splitting of the spins, and can make a half-metal of one that really has no such gap, or no moments.", "The calculation keeps the crystal's symmetry, so it could miss a gap that needs orbitals or charges to order, or atoms to pair.", "The remaining notes are on the crystal's structure and ground state.", "Without a U, r²SCAN can turn an insulating sulfide or selenide with moments into a metal, as r²SCAN did GaV₄S₈ in our tests, though most such metals had no gap in HSE06 either.", "r²SCAN can give a metal moments that are too large, or that the real one lacks, and can choose the wrong order."], "structure": {"cell": {"a": 10.399}, "sites": [["Cu", "24f", 0.244, 0, 0], ["Co", "4c", 0.25, 0.25, 0.25], ["Ge", "4d", 0.75, 0.75, 0.75], ["S", "16e", 0.1286, 0.1286, 0.1286], ["S", "16e", 0.6251, 0.6251, 0.6251]], "relaxed_in": "r²SCAN", "starting_structure": "a calculated one, made by putting other elements into a structure from the Materials Project or the Crystallography Open Database and relaxing it with the learned potential PET-OMat"}, "values": {"band_gap_eV": 0.0, "gap_of_one_spin_eV": 1.84}, "ground_state": {"method": "r²SCAN", "program": "dft", "energy_above_hull_meV_per_atom": 22, "band_gap_eV": 0.0, "magnetic_order": "ferromagnetic"}, "notes_on_the_results": {"notes": ["It is a half-metal in HSE06: the minority spin has a gap of 1.84 eV, with the Fermi level about 0.1 eV above the gap's lower edge.", "In r²SCAN it isn't a half-metal."]}, "run_times": {"this_property": ["HSE06 single point with band energies (16 atoms, 4×4×4 k-mesh, bands at 5 k-points, spin-polarised): 2.4 min on 16 vCPUs (AMD EPYC).", "HSE06 single point with band energies (16 atoms, 4×4×4 k-mesh, bands at 5 k-points, spin-polarised): 92 s on 32 vCPUs (AMD EPYC).", "PBEsol+U single point, 2 runs (16 atoms, 2×2×2 k-mesh, spin-polarised): 9 to 10 s each on 4 vCPUs (AMD EPYC).", "PBEsol+U search for the lowest filling of the orbitals (16 atoms, 2×2×2 k-mesh, spin-polarised, light settings): 47 s on 4 vCPUs (AMD EPYC).", "Together these used 92 vCPU-minutes."]}}